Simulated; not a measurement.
{"material": "amorphous SiO₂/largely crystalline HfO₂ with an oxide layer of 75% Nb and 25% Y", "family": "dipole layers between amorphous silica and largely crystalline hafnia", "design": {"dopant": "Y", "codopant": "Nb", "share": 75}, "added_cations_1e14_per_cm2": {"Nb": 5.44, "Y": 1.81}, "method": "Learned potentials made this structure. NEP89 quenched the two films, and PET-MAD relaxed them, and then, with every mass set to 25 u, melted the middle of the stack at 5000 K, held it at 3200 K for 4.5 ps, cooled it to 1400 K in 9 ps and then to 100 K, and relaxed it. r²SCAN at 500 eV (PAW, Γ point, dipole correction) then relaxed it for up to 12 steps, towards 0.12 eV/Å. Atoms tagged 0 stayed where the potentials put them, and those tagged 2 moved as one body. The undoped stacks' and crystalline oxides' values were calculated beforehand in the DFT code, with the same PAW files. A threshold shift is the vacuum step of a blank, which is the same stack with a layer of HfO₂, less this stack's.", "check_against_measurements": "This method missed its check: for six elements, differences between mean shifts were 0.32 V off, where 0.25 was allowed and predicting no change gives 0.44. That supports a large change's direction, and not its size. The other quantities are unchecked. No measured shift was compared for Nb. Measured with Y alone, in other stacks: −0.14 V for 0.1 nm of its oxide, and −0.22 V for 0.7 nm (Zheng et al., IEEE Transactions on Electron Devices, 2022).", "limits": "There is no silicon channel, gate metal or fixed charge, and the layer was put at the interface by hand. The potentials have no explicit long-range electrostatics. PET-MAD's energies favour large dipoles more than r²SCAN's do, so it probably exaggerates differences between layers. The slab's free faces can set its gap. The melt's height is fixed by an assumed volume for each oxide, which the added thickness mostly repeats.", "note": "This is one small glass. Its step scatters from glass to glass by 0.6 to 1.2 V, depending on the layer, so only the mean of many is a prediction. A state's shares are as the DFT code divides it among the atoms, and another division would give other shares.", "zero_of_the_shifts": "The blank only adds HfO₂ to HfO₂, which should shift nothing, yet its vacuum step lies 0.26 ± 0.05 V from that of the stack with no layer, for an unknown cause. So the zero of these shifts is unsure by about that much, and those from the blank were mostly more negative than the measured ones. This layer's mean shift is negative from the blank and positive from the stack with no layer, so the calculation doesn't show which way it moves a threshold.", "threshold_shift_of_all_cells_V": {"mean": -0.268, "standard_error": 0.062, "cells": 126, "mean_from_the_stack_with_no_layer": 0.007}, "r2SCAN": {"vacuum_step_hafnia_less_silica_eV": -1.25, "slab_gap_eV": 3.188, "highest_filled_state_shares": {"O": 0.95, "Si": 0.0, "Hf": 0.04, "Nb": 0.0, "Y": 0.0}, "lowest_empty_state_shares": {"O": 0.31, "Si": 0.02, "Hf": 0.0, "Nb": 0.66, "Y": 0.0}, "threshold_shift_V": -0.251, "largest_force_left_eV_per_angstrom": 0.09, "dopants": {"Nb": {"effective_coordination_number": 4.91, "oxygen_bond_angstrom": 1.925, "share_of_its_oxygens_on_Si": 0.43, "share_of_its_oxygens_on_Hf": 0.43}, "Y": {"effective_coordination_number": 6.33, "oxygen_bond_angstrom": 2.297, "share_of_its_oxygens_on_Si": 0.25, "share_of_its_oxygens_on_Hf": 0.75}}, "Si_O_Si_bridges": 41, "oxygens_on_one_Si": 14, "O_O_bonds": 0}, "structure_from_the_learned_potentials": {"cell_angstrom": [10.5, 10.5, 30.0], "elements": "O Si O O O O Si O O O Si O O O Si O O Si O Si O Si O O O Si O Si Si O Si Si O O O O Si O O O O O Si O O O O O Si Si Si Si O O O O O O O O Si O O Si Si Si O O Si O Si O O Hf O Hf Hf Hf Hf O Hf O Hf Hf O O Hf O Hf O Hf O Hf O O Hf O O O Hf O Hf O O O O O O O O O O Hf O O O O O O O O O O O Hf Hf Hf O Hf O O Hf O O O O Hf O Hf O Hf O O O O O O Nb O Y Nb Y O Nb O O O Nb O O O O Nb O O O O O O Nb", "tags": "01010000100110100100010101110100001000111101111011010101101111101001001111221122122112121211222211111221222112212122211112221221111212111222212111111111111111111111111111", "positions_angstrom": [[2.121, 7.28, 5.39], [6.668, 9.307, 9.901], [10.264, 1.556, 8.126], [3.787, 5.434, 13.426], [2.691, 8.242, 7.88], [8.355, 8.876, 6.945], [4.831, 10.38, 6.274], [0.05, 10.174, 6.165], [5.468, 1.329, 11.573], [6.27, 8.581, 8.513], [0.687, 0.964, 6.902], [3.347, 10.167, 12.303], [1.371, 2.757, 10.181], [10.127, 7.461, 5.762], [2.651, 8.997, 13.141], [0.096, 8.623, 8.177], [5.405, 4.219, 6.54], [4.95, 5.74, 10.32], [1.073, 3.748, 7.73], [0.381, 2.865, 8.885], [3.674, 9.359, 5.696], [8.438, 4.03, 10.498], [3.021, 3.514, 5.867], [8.041, 1.453, 12.266], [0.8, 4.905, 5.407], [3.62, 8.091, 15.788], [6.058, 6.804, 18.735], [4.3, 4.086, 12.598], [0.868, 6.426, 5.974], [4.992, 4.365, 11.157], [1.425, 3.586, 6.155], [3.498, 0.993, 8.497], [4.831, 1.484, 5.8], [4.603, 10.494, 7.867], [7.247, 0.328, 9.923], [6.742, 6.724, 6.783], [9.913, 8.779, 6.715], [4.023, 2.496, 8.099], [3.403, 0.728, 10.052], [2.065, 7.698, 12.368], [7.235, 2.954, 10.266], [8.116, 5.598, 10.2], [6.857, 8.356, 7.027], [3.486, 6.377, 10.494], [3.722, 8.531, 14.236], [1.406, 5.096, 11.59], [5.977, 6.728, 11.083], [1.055, 6.288, 7.593], [2.05, 6.554, 11.2], [7.581, 6.854, 11.054], [1.317, 7.613, 8.483], [7.757, 0.177, 15.155], [0.813, 2.128, 5.752], [9.118, 0.918, 14.664], [2.126, 0.716, 7.644], [3.04, 3.117, 12.227], [0.539, 2.7, 12.706], [6.137, 9.443, 6.031], [9.615, 3.673, 9.476], [1.175, 7.258, 10.036], [4.397, 0.162, 11.197], [8.814, 3.928, 12.074], [5.99, 3.919, 16.093], [5.452, 5.758, 7.154], [7.001, 1.528, 11.019], [3.242, 7.932, 6.362], [4.287, 6.706, 6.547], [5.277, 9.377, 10.746], [4.372, 2.923, 6.556], [5.309, 5.519, 8.76], [1.575, 3.448, 11.658], [7.848, 8.358, 10.524], [4.301, 1.79, 20.473], [4.332, 5.527, 19.18], [2.579, 3.28, 22.588], [4.33, 4.694, 23.074], [6.133, 2.913, 20.462], [9.593, 2.898, 20.518], [4.329, 9.941, 23.088], [6.084, 5.806, 22.794], [6.091, 8.283, 20.482], [9.578, 3.276, 22.592], [0.829, 4.691, 23.074], [2.66, 8.208, 20.474], [6.039, 1.564, 18.712], [2.579, 0.554, 22.792], [9.54, 8.222, 20.5], [4.328, 8.567, 24.56], [7.858, 5.57, 19.19], [7.825, 3.318, 24.547], [0.822, 5.683, 19.436], [2.554, 6.712, 18.977], [9.58, 2.025, 24.176], [2.578, 8.528, 22.604], [4.326, 3.322, 24.545], [0.83, 9.939, 23.088], [5.995, 9.506, 18.844], [6.11, 4.29, 19.039], [2.335, 1.614, 18.774], [9.232, 3.732, 16.857], [4.21, 1.679, 17.108], [7.831, 4.692, 23.078], [0.829, 6.126, 24.605], [7.857, 9.6, 20.878], [4.33, 0.883, 24.604], [6.076, 3.281, 22.59], [6.077, 8.529, 22.604], [0.868, 1.739, 20.828], [7.873, 4.363, 20.936], [0.83, 0.881, 24.606], [0.832, 3.32, 24.545], [4.354, 9.13, 16.762], [2.58, 7.272, 24.184], [4.269, 4.352, 20.891], [7.835, 6.125, 24.608], [9.579, 0.548, 22.797], [6.081, 0.554, 22.794], [0.761, 0.017, 16.935], [3.006, 3.58, 15.281], [9.614, 4.214, 18.993], [0.836, 9.686, 20.94], [9.581, 5.804, 22.79], [9.578, 8.525, 22.603], [4.329, 6.127, 24.604], [4.274, 0.359, 18.98], [7.828, 9.939, 23.09], [6.08, 2.029, 24.175], [7.776, 7.1, 20.617], [2.559, 2.875, 20.567], [9.656, 6.758, 19.014], [0.791, 4.372, 20.994], [2.58, 2.03, 24.174], [4.339, 9.66, 20.862], [2.578, 5.806, 22.789], [2.517, 9.635, 19.006], [0.719, 3.684, 16.873], [2.572, 3.151, 17.24], [7.83, 0.88, 24.61], [9.581, 7.272, 24.184], [0.83, 8.567, 24.56], [6.081, 7.275, 24.185], [0.868, 7.144, 20.832], [7.825, 8.566, 24.561], [2.39, 4.182, 19.065], [7.863, 1.855, 20.539], [4.392, 7.097, 20.644], [9.027, 3.625, 14.804], [6.043, 2.232, 16.739], [5.28, 3.586, 13.773], [6.238, 8.131, 17.016], [9.263, 2.55, 13.344], [7.991, 0.37, 18.83], [7.941, 2.216, 17.231], [0.816, 0.301, 19.313], [9.926, 1.553, 18.886], [9.753, 8.116, 15.169], [1.998, 8.018, 16.131], [8.19, 7.809, 14.153], [7.769, 9.835, 16.563], [9.84, 9.508, 18.951], [8.197, 5.327, 17.206], [1.433, 9.741, 13.992], [4.395, 4.754, 15.203], [4.46, 6.712, 15.9], [3.923, 4.686, 17.296], [7.466, 9.516, 13.974], [7.08, 7.008, 15.24], [8.252, 6.839, 12.547], [6.45, 1.156, 15.227], [0.703, 9.275, 15.664]]}, "structure_after_r2SCAN": {"cell_angstrom": [10.5, 10.5, 30.0], "elements": "O Si O O O O Si O O O Si O O O Si O O Si O Si O Si O O O Si O Si Si O Si Si O O O O Si O O O O O Si O O O O O Si Si Si Si O O O O O O O O Si O O Si Si Si O O Si O Si O O Hf O Hf Hf Hf Hf O Hf O Hf Hf O O Hf O Hf O Hf O Hf O O Hf O O O Hf O Hf O O O O O O O O O O Hf O O O O O O O O O O O Hf Hf Hf O Hf O O Hf O O O O Hf O Hf O Hf O O O O O O Nb O Y Nb Y O Nb O O O Nb O O O O Nb O O O O O O Nb", "tags": "01010000100110100100010101110100001000111101111011010101101111101001001111221122122112121211222211111221222112212122211112221221111212111222212111111111111111111111111111", "positions_angstrom": [[2.121, 7.28, 5.39], [6.691, 9.246, 9.908], [10.264, 1.556, 8.126], [3.854, 5.147, 13.488], [2.691, 8.242, 7.88], [8.355, 8.876, 6.945], [4.831, 10.38, 6.274], [0.05, 10.174, 6.165], [5.479, 1.25, 11.55], [6.27, 8.581, 8.513], [0.687, 0.964, 6.902], [3.424, 10.02, 12.335], [1.44, 2.698, 10.104], [10.127, 7.461, 5.762], [2.84, 8.798, 13.185], [0.096, 8.623, 8.177], [5.405, 4.219, 6.54], [4.972, 5.677, 10.327], [1.073, 3.748, 7.73], [0.381, 2.865, 8.885], [3.674, 9.359, 5.696], [8.428, 3.946, 10.539], [3.021, 3.514, 5.867], [8.066, 1.32, 12.239], [0.8, 4.905, 5.407], [3.886, 7.74, 15.749], [6.265, 6.101, 18.726], [4.358, 3.884, 12.539], [0.868, 6.426, 5.974], [5.009, 4.271, 11.108], [1.425, 3.586, 6.155], [3.498, 0.993, 8.497], [4.831, 1.484, 5.8], [4.603, 10.494, 7.867], [7.278, 0.255, 9.912], [6.742, 6.724, 6.783], [9.913, 8.779, 6.715], [4.023, 2.496, 8.099], [3.414, 0.652, 10.05], [2.173, 7.544, 12.402], [7.247, 2.863, 10.262], [8.072, 5.489, 10.17], [6.857, 8.356, 7.027], [3.509, 6.305, 10.475], [3.965, 8.28, 14.22], [1.454, 4.995, 11.56], [5.996, 6.636, 11.142], [1.055, 6.288, 7.593], [2.079, 6.468, 11.178], [7.598, 6.764, 11.03], [1.317, 7.613, 8.483], [7.871, -0.109, 15.166], [0.813, 2.128, 5.752], [9.132, 0.779, 14.624], [2.126, 0.716, 7.644], [3.074, 2.962, 12.15], [0.569, 2.544, 12.582], [6.137, 9.443, 6.031], [9.645, 3.638, 9.548], [1.21, 7.232, 10.042], [4.412, 0.076, 11.192], [8.792, 3.825, 12.117], [6.168, 3.571, 15.954], [5.452, 5.758, 7.154], [7.017, 1.439, 11.013], [3.242, 7.932, 6.362], [4.287, 6.706, 6.547], [5.305, 9.298, 10.751], [4.372, 2.923, 6.556], [5.309, 5.519, 8.76], [1.62, 3.342, 11.595], [7.856, 8.262, 10.485], [4.494, 1.022, 20.321], [4.54, 4.847, 19.193], [2.816, 2.469, 22.524], [4.566, 3.883, 23.01], [6.329, 2.157, 20.39], [9.79, 2.153, 20.455], [4.566, 9.13, 23.024], [6.32, 4.995, 22.73], [6.306, 7.564, 20.438], [9.815, 2.465, 22.528], [1.066, 3.881, 23.01], [2.859, 7.496, 20.397], [6.33, 0.827, 18.663], [2.816, -0.257, 22.728], [9.803, 7.479, 20.433], [4.565, 7.756, 24.496], [8.047, 4.89, 19.203], [8.062, 2.508, 24.483], [1.052, 4.911, 19.29], [2.78, 6.035, 18.9], [9.817, 1.214, 24.112], [2.815, 7.717, 22.54], [4.562, 2.511, 24.481], [1.067, 9.129, 23.024], [6.268, 8.788, 18.784], [6.287, 3.461, 18.815], [2.409, 1.025, 18.642], [9.475, 3.397, 16.815], [4.454, 1.312, 17.221], [8.068, 3.881, 23.014], [1.065, 5.315, 24.541], [8.091, 8.846, 20.809], [4.566, 0.072, 24.54], [6.313, 2.471, 22.526], [6.313, 7.718, 22.54], [1.094, 0.949, 20.796], [7.993, 3.611, 20.873], [1.066, 0.071, 24.542], [1.069, 2.51, 24.481], [4.632, 8.731, 16.79], [2.816, 6.462, 24.12], [4.607, 3.579, 20.858], [8.071, 5.315, 24.544], [9.816, -0.262, 22.733], [6.318, -0.257, 22.73], [0.924, -0.494, 16.976], [3.154, 3.091, 15.242], [9.695, 3.52, 18.975], [1.084, 8.901, 20.869], [9.817, 4.993, 22.726], [9.814, 7.714, 22.539], [4.566, 5.316, 24.54], [4.56, -0.371, 18.756], [8.065, 9.128, 23.026], [6.316, 1.219, 24.111], [8.005, 6.362, 20.605], [2.786, 2.097, 20.494], [9.869, 6.027, 18.976], [1.013, 3.583, 20.864], [2.817, 1.22, 24.11], [4.592, 8.888, 20.785], [2.815, 4.995, 22.725], [2.759, 9.004, 18.952], [0.986, 3.658, 17.157], [2.78, 2.684, 17.194], [8.066, 0.07, 24.546], [9.818, 6.461, 24.12], [1.066, 7.756, 24.496], [6.318, 6.464, 24.121], [1.104, 6.367, 20.735], [8.061, 7.755, 24.497], [2.802, 3.525, 19.096], [8.073, 1.11, 20.52], [4.594, 6.346, 20.622], [9.33, 3.449, 14.784], [6.287, 1.992, 16.912], [5.369, 3.287, 13.639], [6.484, 7.446, 16.989], [9.33, 2.38, 13.299], [8.225, -0.337, 18.787], [8.185, 1.891, 17.227], [1.042, -0.384, 19.256], [10.109, 0.856, 18.86], [9.984, 7.708, 15.042], [2.282, 7.582, 16.1], [8.354, 7.608, 14.091], [8.027, 9.378, 16.461], [10.084, 8.786, 18.883], [8.353, 4.89, 17.178], [1.654, 9.475, 14.127], [4.531, 4.332, 15.174], [4.703, 6.347, 15.865], [4.093, 4.236, 17.204], [7.591, 9.3, 13.918], [7.273, 6.652, 15.087], [8.396, 6.726, 12.448], [6.547, 0.797, 15.437], [0.921, 8.782, 15.693]]}, "run_times": ["melt and quench of 2 cells with the learned potential PET-MAD, 64 runs (170 atoms): 3,307 to 7,091 s each on 4 vCPUs (AMD EPYC, Intel Xeon).", "r²SCAN relaxation, 127 runs (170 atoms): 112 to 1,051 s each on 16 vCPUs (AMD EPYC, Intel Xeon).", "HSE06 single point, 4 runs (170 atoms): 429 to 949 s each on 16 vCPUs (AMD EPYC, Intel Xeon)."]}